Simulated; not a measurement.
{"formula": "CaNb2O4", "space_group": "Pbcm", "property": "point defect", "of": {"defect": "N on O's site", "site": ["O", "8e", 0.0074, 0.1379, 0.5043]}, "method": {"name": "r²SCAN supercell at one k-point, searched from several starting structures in PBEsol, corrected for its size, and set against HSE06's band edges, with the energies of the states that are stable or nearly so from a larger supercell of 224 atoms", "program": "VASP 6.6.1, with our DFT code for the band edges and the permittivity, and pydefect 0.10.1 for the correction", "known_error": "Twenty-four acceptors' levels were 0.26 eV from measured ones on average, and mostly too deep; formation energies were 0.5 eV off for Schottky and Frenkel pairs, nearly all in halides, and a like calculation of neutral oxygen vacancies was 0.8 eV off; those tests had no larger supercell, with which 21 acceptors' error fell from 0.22 to 0.16 eV."}, "notes": ["Only the nearest neighbours are listed, so longer bonds may be left out. An element's sites are numbered in the order in which the structure lists them.", "The remaining notes are on the crystal's structure and ground state.", "The gap in r²SCAN is typically 20 to 30% too narrow, by our tests."], "values": {"host_band_gap_eV": 2.08, "stable_charges": [0, -1], "transition_levels": [{"charges": "0/-1", "above_valence_band_eV": 0.07, "below_conduction_band_eV": 2.02, "kind": "shallow acceptor"}], "formation_energy_with_fermi_level_at_valence_band_top_eV": {"0": 1.11, "-1": 1.18}, "formation_energy_with_fermi_level_in_mid_gap_eV": 0.14, "growth_for_these_energies": {"favours_the_defect": "most", "chemical_potentials_from_elements_at_0_K_eV": {"N": -1.77, "O": -3.99}, "in_equilibrium_with": ["solid Ca₄Nb₂O₉ from the Materials Project", "solid NbN from the Materials Project", "solid Ca₂Nb₂O₇ from the Materials Project"]}}, "structure": {"cell": {"a": 5.058, "b": 11.898, "c": 5.844}, "sites": [["Ca", "4d", 0.1915, 0.0037, 0.25], ["Nb", "4c", 0.3439, 0.25, 0], ["Nb", "4d", 0.1597, 0.7464, 0.25], ["O", "4d", 0.4861, 0.8565, 0.25], ["O", "4d", 0.4941, 0.6402, 0.25], ["O", "8e", 0.0074, 0.1379, 0.5043]], "relaxed_in": "r²SCAN", "starting_structure": "a measured one from the Crystallography Open Database"}, "ground_state": {"method": "r²SCAN", "program": "our DFT code", "energy_above_hull_meV_per_atom": 0, "magnetic_order": "none"}, "notes_on_the_results": {"notes": ["Charges from +1 to −1 were calculated, in a supercell of 112 atoms whose images lie 11.7 Å apart. There, at one mean-value k-point, away from Γ, VASP relaxed 34 defect structures with PBEsol, and then, with r²SCAN, the best at each charge that the defect held. A relaxation stops, often at its first step in the second functional, once it is predicted to gain under 4 meV more in the first or 8 meV in the second, and that gain is counted. One that runs out of steps may have up to 50 meV left. The size correction (after Kumagai and Oba) uses a static permittivity of 7.8 to 14.0 by axis. Each of three sites of O had its own search through the charges. The numbers here are for the site O3, on which the defect costs least in r²SCAN, to within 0.05 eV, at a charge of −1.", "Aligned by the mean electrostatic potential, HSE06's valence-band top lies 0.28 eV below r²SCAN's, and its conduction-band bottom 0.32 eV above r²SCAN's, whose gap is 1.49 eV with the supercell's settings. Unless it is said below, a deep level stays put while those edges move, so its depth changes by that edge's shift.", "With r²SCAN, VASP also relaxed the states that are stable or nearly so in a larger supercell, of 224 atoms whose images lie 15.5 Å apart, and corrected them likewise. That changed their energies by −0.01 eV at −1. The results include those changes, while the structures and any other state's energy are the first cell's. Counting from the valence-band top, the first cell alone gave (0/−1) shallow, about 0.07 eV from the valence-band top by a hydrogen-like model.", "The level (0/−1) is shallow: no deeper state of its hole was found by a search that began in PBEsol, and a hydrogen-like model with a calculated band mass of 0.66 free-electron masses binds it by roughly 0.07 eV.", "At a charge of −1, it has 3 Nb at 2.13 Å and 2 Ca at 2.34 to 2.39 Å, where O had 3 Nb at 2.16 Å and 2 Ca at 2.37 to 2.43 Å.", "The levels on the other sites are only for information, and are from r²SCAN's energies in the first supercell, counted from HSE06's valence-band top. On O2 it costs 0.19 eV more in mid-gap, and has (0/−1) not settled. On O1 it costs 0.26 eV more in mid-gap, and has (0/−1) not settled. So a lower state on another site may have been missed.", "N₂ and O₂ are taken as no richer than at 1000 K and 1 bar, and all else is at 0 K. With the Fermi level less than 0.90 eV below the conduction-band bottom its energy is below zero, so it would form until it had pushed the Fermi level back."]}, "run_times": {"this_property": ["Our DFT code, r²SCAN single point (28 atoms, 24 k-points): 13 s on 4 vCPUs (AMD EPYC).", "Our DFT code, HSE06 single point with band energies (28 atoms, 24 k-points, bands at 6 k-points): 2.9 min on 16 vCPUs (AMD EPYC).", "Our DFT code, r²SCAN single point with band energies (28 atoms, 64 k-points, bands at 4 k-points): 30 s on 4 vCPUs (AMD EPYC).", "Our DFT code, r²SCAN DFPT Γ-point phonons, permittivity and Born charges with their ground state (28 atoms, 48 k-points, further k-points of its own for the field's response): 2.2 min on 16 vCPUs (AMD EPYC).", "pydefect, finite-size charge corrections, 59 runs: 2 to 4 s each on 4 vCPUs, summing to 2.4 min.", "Its runs, timed or not, include those on the perfect crystal, and any on an element, but not those behind its hull of competing phases."]}}